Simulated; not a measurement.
{"material": "C2/m NbAs₂(001) on P4/mmm MnPt(101)", "family": "joints between two conductors", "design": {"substrate": "MnPt", "film": "NbAs2", "fit": 1}, "method": "One abrupt interface between two stoichiometric slabs in vacuum, at 0 K, with the film strained to the substrate. Indices are on the axes of each space group's standard setting. Each crystal was relaxed beforehand in r²SCAN+rVV10 in VASP. The learned potential PET-MAD ranked its faces and endings, and with D3 chose the arrangement, and but for magnetic metals and some other magnets set the film's thinning and inner displacements and each slab's far face, which DFT holds as they are. r²SCAN+rVV10 in our DFT code (PAW, 480 eV, dipole correction) relaxed up to 6 Å on each side of the interface, and the same atoms of each slab alone, for up to three pairs of endings. The values are those of the pair with the highest work of separation less the cost of its two cuts, which is the potential's less what the bare slabs gain in DFT.", "check_against_measurements": {"summary": "The works were compared with published values for 30 pairs. The 6 pairs of solid elements, whose values rest on estimated surface energies, were 0.27 J/m² off (root mean square), but the 24 of a metal on a carbide, nitride or boride, mostly measured as liquid drops and then raised by 28% (the median by which the solid metals' calculated surface energies exceed their liquids' measured surface tensions), were 1.3 J/m² too high on average, and their differences hardly beat predicting none (1.15 against 1.26 J/m²). The work functions of 41 faces, nearly all of elements, were 0.31 eV off, and 0.11 eV too low on average. Works between other compounds, and the distance, are unchecked. About a fifth of the library was added after this comparison: most of its magnets, ordered alloys and semimetals, every crystal of over 24 atoms, and those with Pr, Nd or a noble gas.", "properties": {"work of separation": {"bar": "missed, with an error in a change of 1.18 J/m², against a bar of 0.45 and 1.44 for predicting no change", "least_change_taken_as_resolved": "1.45 J/m²"}, "contact potential": {"bar": "missed, with an error in a change of 0.41 eV, against a bar of 0.30 and 0.82 for predicting no change", "least_change_taken_as_resolved": "0.45 eV"}}}, "warnings": ["r²SCAN often makes a magnetic metal's moments too large, as it may MnPt's.", "Nothing tests how far the two crystals would react in time, or whether this interface could be grown. Other faces, endings or oxygen contents can give very different values."], "caution": "Some of these results are doubtful; see the notes after them.", "substrate": {"formula": "MnPt", "space_group": "P4/mmm", "lattice_lengths_A": [2.826, 2.826, 3.649], "face": "(101)", "cells_in_the_ending": 1, "outer_planes_before_relaxing": "Mn₂Pt₂, Mn₂Pt₂ at 2.2 Å", "on_the_relaxed_bare_face": "each element's outermost atom lies at a depth of 0.0 Å for Mn and 0.1 Å for Pt", "bare_work_function_eV": 5.03}, "film": {"formula": "NbAs2", "space_group": "C2/m", "lattice_lengths_A": [9.362, 3.405, 7.82], "face": "(001)", "cells_in_the_ending": 1, "outer_planes_before_relaxing": "Nb, As at 0.6 Å, As at 2.1 Å, Nb at 2.7 Å", "on_the_relaxed_bare_face": "each element's outermost atom lies at a depth of 0.0 Å for As and 0.4 Å for Nb", "note": "The lattice lengths are the unstrained crystal's, and the bare levels the strained film's.", "bare_work_function_eV": 4.02}, "fit": "5 cells of NbAs₂(001) on 3 of MnPt(101), with [100] along [10-1], in 78.2 Å² and 132 atoms; the film is strained by −0.4% and −1.4% in the plane and +0.6% along its normal", "values": {"work_of_separation_J_per_m2": 2.91, "shortest_distance_across_A": 2.54, "contact_potential_eV": -1.0}, "standard_errors": {}, "definitions": {"work_of_separation_J_per_m2": "The energy to part the interface into two relaxed slabs, with the film still strained.", "shortest_distance_across_A": "The shortest distance between an atom of the substrate and one of the film.", "contact_potential_eV": "The film's work function less the substrate's, on the bare faces that join."}, "search": ["the learned potential PET-MAD, with D3's dispersion, relaxed 48 placings of 3 pairs of endings, and has a work of separation of 3.99 J/m² for this one", "MnPt ends, before relaxing and in one cell of its face, in Mn₂Pt₂, Mn₂Pt₂ at 2.2 Å", "NbAs₂ ends, before relaxing and in one cell of its face, in Nb, As at 0.6 Å, As at 2.1 Å, Nb at 2.7 Å", "MnPt's (101) is (111) on the fcc-like axes that are often used for it", "the potential has no spin, and was given V in place of Mn", "in the search, magnetic MnPt kept its bulk's structure throughout"], "other_endings": ["in the same DFT with NbAs₂ ending in As, Nb at 1.9 Å, As at 2.5 Å, which ranks 0.51 J/m² behind: contact potential +0.05 eV and work of separation 2.51 J/m², with a bare work function of 5.08 eV for NbAs₂ and As–Mn nearest across (its joined cell's furthest atom, of As, moved 0.64 Å)", "in the same DFT with NbAs₂ ending in As, As at 0.4 Å, Nb at 2.3 Å, As at 2.9 Å, which ranks 0.88 J/m² behind: contact potential −0.05 eV and work of separation 2.02 J/m², with a bare work function of 4.98 eV for NbAs₂ and As–Pt nearest across (its joined cell's furthest atom, of As, moved 0.45 Å)"], "bonding": "shortest distance across 2.54 Å (As–Mn, the film's atom first); contacts within 1.17 times their covalent radii and 0.7 Å of both atoms' shortest: As–Mn 8.9 per nm² at 2.54–2.93 Å, As–Pt 6.4 per nm² at 2.65–2.98 Å, Nb–Pt 10.2 per nm² at 2.78–3.22 Å, Nb–Mn 8.9 per nm² at 2.79–3.21 Å", "magnetism": ["bulk MnPt is antiferromagnetic, with 4.0 µB on Mn, which came lowest from 6 collinear starts in VASP's r²SCAN before it was relaxed, by 72 meV for each magnetic atom; longer and non-collinear orders weren't tried, and the real crystal's may differ", "in our DFT code's spheres, which differ from VASP's, its magnetic atoms nearest the interface have 3.9 µB on Mn, against 4.2 µB on Mn at the bare face; inside the slab they have 4.0 µB on Mn", "MnPt's cells are counted as magnetic ones, and its slab's moments needn't cancel", "with spins started as in the bulk, the joined cell has 0.0 µB, and its parts 0.0"], "moments_of_the_structures_atoms_bohr_magnetons": [4.18, 0.0, -4.18, 0.0, 4.05, 0.0, -4.05, 0.0, 4.03, -0.0, -4.03, 0.0, 4.0, 0.0, -4.01, -0.0, 3.99, -0.01, -3.96, 0.0, 3.9, -0.02, -3.89, -0.03, 4.18, 0.0, -4.18, 0.0, 4.05, 0.0, -4.05, 0.0, 4.03, 0.0, -4.03, -0.0, 4.0, -0.0, -4.01, 0.0, 3.99, 0.0, -3.96, -0.01, 3.89, 0.04, -3.9, 0.04, 4.18, 0.0, -4.18, 0.0, 4.05, 0.0, -4.05, 0.0, 4.03, -0.0, -4.03, -0.0, 4.02, -0.0, -4.0, 0.0, 3.95, 0.01, -4.01, 0.01, 3.9, -0.03, -3.9, -0.01, -0.0, -0.0, -0.0, -0.0, -0.0, 0.0, -0.0, 0.0, -0.02, -0.01, 0.0, -0.19, -0.0, -0.0, -0.0, 0.0, -0.0, -0.0, 0.0, -0.0, 0.03, 0.01, 0.0, -0.06, 0.0, -0.0, 0.0, 0.0, -0.0, -0.0, -0.0, -0.0, 0.03, 0.01, -0.0, 0.17, 0.0, -0.0, 0.0, 0.0, -0.0, -0.0, -0.0, -0.0, -0.02, -0.01, -0.0, 0.18, -0.0, -0.0, -0.0, 0.0, 0.0, 0.0, 0.0, -0.0, -0.04, -0.0, -0.0, -0.07], "structure": {"cell_A": [[7.872, 4.82, 0.0], [-8.362, 4.82, 0.0], [0.0, 0.0, 38.4]], "symbols": "Mn Pt Mn Pt Mn Pt Mn Pt Mn Pt Mn Pt Mn Pt Mn Pt Mn Pt Mn Pt Mn Pt Mn Pt Mn Pt Mn Pt Mn Pt Mn Pt Mn Pt Mn Pt Mn Pt Mn Pt Mn Pt Mn Pt Mn Pt Mn Pt Mn Pt Mn Pt Mn Pt Mn Pt Mn Pt Mn Pt Mn Pt Mn Pt Mn Pt Mn Pt Mn Pt Mn Pt As As Nb As As Nb As As Nb As As Nb As As Nb As As Nb As As Nb As As Nb As As Nb As As Nb As As Nb As As Nb As As Nb As As Nb As As Nb As As Nb As As Nb As As Nb As As Nb As As Nb", "substrate_atoms": 72, "positions_from_the_learned_potential_A": [[1.48, 7.53, 6.67], [0.25, 5.12, 6.67], [-2.46, 5.12, 6.67], [-1.23, 7.53, 6.67], [-0.98, 6.03, 8.91], [0.25, 8.44, 8.91], [-4.92, 3.62, 8.91], [1.72, 6.03, 8.91], [-3.44, 4.52, 11.14], [3.2, 6.93, 11.14], [0.49, 6.93, 11.14], [-6.15, 4.52, 11.14], [1.97, 7.83, 13.38], [0.74, 5.42, 13.38], [-1.97, 5.42, 13.38], [-0.74, 7.83, 13.38], [-0.49, 6.33, 15.61], [0.74, 8.74, 15.61], [-4.43, 3.92, 15.61], [2.22, 6.33, 15.61], [-2.95, 4.82, 17.84], [3.69, 7.23, 17.84], [0.98, 7.23, 17.84], [-0.25, 4.82, 17.84], [4.43, 2.71, 6.67], [-5.16, 5.12, 6.67], [0.49, 0.3, 6.67], [1.72, 2.71, 6.67], [1.97, 1.21, 8.91], [3.2, 3.62, 8.91], [-2.46, 8.44, 8.91], [-3.69, 6.03, 8.91], [-0.98, 9.34, 11.14], [-2.21, 6.93, 11.14], [3.45, 2.11, 11.14], [4.68, 4.52, 11.14], [4.92, 3.01, 13.38], [-4.67, 5.42, 13.38], [0.98, 0.6, 13.38], [2.22, 3.01, 13.38], [2.46, 1.51, 15.61], [3.69, 3.92, 15.61], [-1.97, 8.74, 15.61], [-3.2, 6.33, 15.61], [0.0, 0.0, 17.84], [-1.72, 7.23, 17.84], [3.94, 2.41, 17.84], [-5.66, 4.82, 17.84], [-0.98, 2.71, 6.67], [5.66, 5.12, 6.67], [2.96, 5.12, 6.67], [-3.69, 2.71, 6.67], [4.43, 6.03, 8.91], [-2.21, 3.62, 8.91], [0.49, 3.62, 8.91], [-0.74, 1.21, 8.91], [1.97, 4.52, 11.14], [0.74, 2.11, 11.14], [-1.97, 2.11, 11.14], [-0.74, 4.52, 11.14], [-0.49, 3.01, 13.38], [6.15, 5.42, 13.38], [3.45, 5.42, 13.38], [-3.2, 3.01, 13.38], [4.92, 6.33, 15.61], [-1.72, 3.92, 15.61], [0.98, 3.92, 15.61], [-0.25, 1.51, 15.61], [2.46, 4.82, 17.84], [1.23, 2.41, 17.84], [-1.48, 2.41, 17.84], [5.17, 4.82, 17.84], [-0.56, 2.99, 31.73], [1.78, 2.43, 31.24], [0.22, 3.46, 29.23], [2.46, 4.83, 28.69], [1.54, 2.28, 27.15], [-1.04, 2.69, 26.57], [2.19, 4.68, 24.69], [0.13, 3.41, 24.29], [0.38, 1.58, 22.36], [2.57, 2.92, 22.2], [-0.71, 2.9, 20.13], [1.45, 4.22, 20.2], [4.27, 3.95, 31.73], [-1.76, 8.21, 31.24], [5.04, 4.42, 29.23], [-0.59, 0.98, 28.69], [-2.0, 8.06, 27.15], [3.78, 3.65, 26.57], [-0.86, 0.83, 24.69], [4.95, 4.38, 24.29], [-3.16, 7.36, 22.35], [-0.97, 8.69, 22.18], [4.04, 3.9, 19.95], [6.34, 5.21, 20.21], [-7.15, 4.91, 31.73], [-4.81, 4.36, 31.24], [-6.37, 5.39, 29.23], [-4.13, 6.76, 28.69], [-5.05, 4.21, 27.15], [-7.63, 4.62, 26.57], [-4.4, 6.61, 24.69], [-6.45, 5.33, 24.29], [1.66, 8.32, 22.35], [-4.03, 4.85, 22.19], [-7.25, 4.73, 20.05], [-5.14, 6.19, 20.2], [-2.33, 5.88, 31.73], [0.01, 5.32, 31.24], [-1.55, 6.35, 29.23], [0.69, 7.72, 28.69], [-0.23, 5.17, 27.15], [-2.81, 5.58, 26.57], [0.42, 7.57, 24.69], [-1.64, 6.32, 24.29], [-1.38, 4.47, 22.36], [0.8, 5.8, 22.2], [-2.55, 5.88, 20.05], [-0.27, 7.09, 20.19], [2.49, 6.84, 31.73], [4.83, 6.29, 31.24], [3.27, 7.31, 29.23], [-2.36, 3.87, 28.69], [4.59, 6.14, 27.15], [2.01, 6.54, 26.57], [-2.63, 3.72, 24.69], [3.19, 7.26, 24.29], [3.42, 5.43, 22.35], [-2.26, 1.95, 22.19], [2.35, 6.67, 19.96], [-3.32, 3.3, 20.22]], "relaxed_positions_A": [[1.48, 7.53, 6.67], [0.25, 5.12, 6.67], [-2.46, 5.12, 6.67], [-1.23, 7.53, 6.67], [-0.98, 6.03, 8.91], [0.25, 8.44, 8.91], [-4.92, 3.62, 8.91], [1.72, 6.03, 8.91], [-3.44, 4.52, 11.14], [3.2, 6.93, 11.14], [0.49, 6.93, 11.14], [-6.15, 4.52, 11.14], [1.96, 7.83, 13.35], [0.72, 5.41, 13.39], [-1.97, 5.42, 13.36], [-0.75, 7.82, 13.38], [-0.49, 6.32, 15.65], [0.74, 8.74, 15.57], [-4.43, 3.93, 15.62], [2.22, 6.33, 15.55], [-2.97, 4.82, 17.79], [3.68, 7.24, 17.81], [1.0, 7.24, 17.76], [-0.21, 4.85, 17.97], [4.43, 2.71, 6.67], [-5.16, 5.12, 6.67], [0.49, 0.3, 6.67], [1.72, 2.71, 6.67], [1.97, 1.21, 8.91], [3.2, 3.62, 8.91], [-2.46, 8.44, 8.91], [-3.69, 6.03, 8.91], [-0.98, 9.34, 11.14], [-2.21, 6.93, 11.14], [3.45, 2.11, 11.14], [4.68, 4.52, 11.14], [4.91, 3.01, 13.35], [-4.69, 5.42, 13.39], [0.97, 0.61, 13.36], [2.2, 3.01, 13.39], [2.45, 1.52, 15.65], [3.69, 3.92, 15.55], [-1.96, 8.73, 15.62], [-3.19, 6.33, 15.57], [-0.02, -0.01, 17.79], [-1.71, 7.22, 17.86], [3.95, 2.43, 17.77], [-5.66, 4.84, 17.87], [-0.98, 2.71, 6.67], [5.66, 5.12, 6.67], [2.96, 5.12, 6.67], [-3.69, 2.71, 6.67], [4.43, 6.03, 8.91], [-2.21, 3.62, 8.91], [0.49, 3.62, 8.91], [-0.74, 1.21, 8.91], [1.97, 4.52, 11.14], [0.74, 2.11, 11.14], [-1.97, 2.11, 11.14], [-0.74, 4.52, 11.14], [-0.5, 3.01, 13.37], [6.14, 5.42, 13.39], [3.44, 5.42, 13.34], [-3.2, 3.01, 13.39], [4.92, 6.33, 15.62], [-1.71, 3.93, 15.61], [0.98, 3.91, 15.68], [-0.24, 1.52, 15.61], [2.48, 4.84, 17.78], [1.26, 2.44, 17.97], [-1.5, 2.4, 17.82], [5.17, 4.82, 17.81], [-0.52, 3.02, 31.87], [1.82, 2.46, 31.38], [0.25, 3.49, 29.38], [2.5, 4.86, 28.83], [1.58, 2.31, 27.3], [-1.0, 2.72, 26.72], [2.23, 4.71, 24.84], [0.16, 3.44, 24.43], [0.39, 1.59, 22.54], [2.58, 2.94, 22.29], [-0.7, 2.91, 20.18], [1.5, 4.25, 20.32], [4.3, 3.98, 31.87], [-1.72, 8.24, 31.38], [5.08, 4.45, 29.38], [-0.55, 1.01, 28.83], [-1.97, 8.09, 27.3], [3.82, 3.68, 26.72], [-0.82, 0.86, 24.84], [4.98, 4.4, 24.44], [-3.16, 7.38, 22.53], [-0.96, 8.7, 22.25], [4.07, 3.91, 20.04], [6.33, 5.2, 20.3], [-7.11, 4.94, 31.87], [-4.77, 4.39, 31.38], [-6.34, 5.42, 29.38], [-4.09, 6.79, 28.83], [-5.02, 4.24, 27.3], [-7.59, 4.65, 26.72], [-4.36, 6.64, 24.84], [-6.43, 5.36, 24.43], [1.67, 8.33, 22.53], [-4.02, 4.87, 22.25], [-7.26, 4.76, 20.11], [-5.14, 6.23, 20.29], [-2.29, 5.91, 31.87], [0.05, 5.35, 31.38], [-1.52, 6.38, 29.38], [0.73, 7.75, 28.83], [-0.2, 5.2, 27.3], [-2.77, 5.61, 26.72], [0.46, 7.6, 24.84], [-1.61, 6.34, 24.43], [-1.38, 4.48, 22.54], [0.82, 5.82, 22.29], [-2.53, 5.86, 20.11], [-0.24, 7.09, 20.28], [2.53, 6.87, 31.87], [4.87, 6.32, 31.38], [3.3, 7.34, 29.38], [-2.32, 3.9, 28.83], [4.63, 6.17, 27.3], [2.05, 6.57, 26.72], [-2.59, 3.75, 24.84], [3.21, 7.29, 24.44], [3.44, 5.44, 22.52], [-2.24, 1.97, 22.25], [2.36, 6.71, 20.03], [-3.34, 3.31, 20.3]], "largest_force_eV_per_A": 0.067}, "notes_on_the_results": {"warnings": ["NbAs₂ has few states at its Fermi level, which its faces, strain or doping can therefore move, and it's calculated without spin–orbit coupling."]}, "run_times": ["structure search with the learned potential PET-MAD and D3 (132 atoms): 295 s on 16 vCPUs (AMD EPYC).", "r²SCAN+rVV10 relaxation of a slab in our DFT code, 8 runs (60 to 132 atoms): 69 to 3,516 s each on 16 vCPUs (AMD EPYC).", "r²SCAN+rVV10 single point of a slab in our DFT code, 3 runs (132 atoms): 419 to 743 s each on 60 vCPUs (AMD EPYC, Intel Xeon).", "r²SCAN+rVV10 single point of a slab in our DFT code, 4 runs (60 to 72 atoms): 74 to 280 s each on 16 vCPUs (AMD EPYC)."]}